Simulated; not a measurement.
{"formula": "CuSe", "space_group": "P6_3/mmc", "property": "relaxed structure and ground state", "method": {"name": "MS2", "program": "VASP 6.6.1", "in_general": "The crystal is relaxed with density functional theory in VASP, a plane-wave PAW code, using MS2, a meta-GGA functional, with spin. DFT starts from a learned potential's guess (PET-MAD or PET-OMat) where that lies near the starting structure, and from the starting structure too where the guess goes far. A few collinear magnetic orders are tried wherever a moment survives, and the relaxation keeps the starting symmetry unless such an order lowers it. All this is at 0 K, for perfectly ordered crystals, without zero-point energy, spin–orbit coupling, a Hubbard U or long-range dispersion forces. VASP gives the energies, forces and stresses, and our own optimiser moves the atoms and the cell, with the stress corrected for the finite cutoff. In our tests, runs on one structure settled in states up to 0.17 eV per atom apart, and volumes were up to 8% too small."}, "values": {"volume_Å3_per_atom": 19.6, "density_g_per_cm3": 6.04, "formation_energy_eV_per_atom": -0.044, "band_gap_eV": 0.0, "magnetic_order": "none"}, "structure": {"cell": {"a": 3.971, "c": 17.227}, "sites": [["Cu", "2c", "1/3", "2/3", 0.25], ["Cu", "4f", "1/3", "2/3", 0.6085], ["Se", "2d", "1/3", "2/3", 0.75], ["Se", "4e", 0, 0, 0.0696]], "relaxed_in": "MS2", "starting_structure": "a calculated one from the Materials Project", "before_relaxation": {"space_group": "P6_3/mmc", "cell": {"a": 4.021, "c": 17.485}, "sites": [["Cu", "2c", "1/3", "2/3", 0.25], ["Cu", "4f", "1/3", "2/3", 0.6077], ["Se", "2d", "1/3", "2/3", 0.75], ["Se", "4e", 0, 0, 0.0695]]}}, "notes_on_the_results": {"notes": ["Relaxed CuSe: space group P6_3/mmc, 12 atoms in the primitive cell, 19.60 Å³ per atom, 6.04 g/cm³", "Neighbours: Cu1 has 3 Se at 2.29 Å [CuSe₃ trigonal plane]. Cu2 has 4 Se (3 at 2.39 and 1 at 2.44 Å) [CuSe₄ tetrahedron, angles 106 to 112°]. Se1 has 5 Cu (3 at 2.29 and 2 at 2.44 Å). Se2 has 3 Cu at 2.39 Å and 1 Se at 2.40 Å. The shortest Cu–Cu distance is 3.35 Å.", "Formation energy: −0.044 eV per atom, from fcc Cu (space group Fm-3m) and trigonal Se (space group P3_121).", "Magnetism: no moments. No lower state came from starting with parallel spins.", "Band gap (MS2): none, so it is a metal. The density of states at the Fermi level, averaged over about 0.1 eV, is 0.30 per eV per atom."]}, "run_times": {"this_calculation": ["VASP, MS2 single point, 3 runs (12 atoms, light settings): from 2.8 min (128 k-points) to 7.0 min (128 k-points, spin-polarised) on 4 vCPUs (AMD EPYC), summing to 16 min.", "VASP, MS2 single point (12 atoms, 300 k-points): 4.3 min on 16 vCPUs (AMD EPYC).", "The learned potential PET-OMat, finite-difference Hessian to precondition DFT's relaxation (12 atoms): 9 s on 4 vCPUs (Intel Xeon).", "VASP, MS2 relaxation (12 atoms, 128 k-points, 3 steps): 7.7 min on 16 vCPUs (AMD EPYC).", "VASP, MS2 single point with band energies (12 atoms, 300 k-points, bands at 66 k-points): 9.0 min on 16 vCPUs (AMD EPYC).", "Together these used 6.7 vCPU-hours."]}}